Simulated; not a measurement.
{"formula": "YTi2Zn9", "space_group": "R-3m", "property": "orbital make-up of the electronic states", "method": {"name": "r²SCAN, with Löwdin's projections of the states", "program": "our DFT code", "known_error": "In our tests on 61 crystals, our DFT code and VASP agreed within 0.05 eV on a centre and 1 point on a share nine times in ten, but another choice of orbitals often changes a share by 10 to 60% of itself, and typically moves a centre by 0.1 eV, or by 0.3 for an early metal's d and 0.7 for a metal's p."}, "notes": ["Our DFT code projects the states on free atoms' orbitals, made orthogonal by Löwdin's method, and our own script averages over energy, so counts and shares are approximate.", "A shell's centre is the mean energy of the middle 80% of its filled states, over all its element's atoms, and its marks are the means around their 10% and 90% points. Its count includes its share of the bonds, so a formally empty shell has one too.", "In our tests against measurement (in arXiv:1505.05245 and arXiv:2007.11150), r²SCAN put the d states of Zn and Cd 1.6 to 3.2 eV too high.", "Energies are from the Fermi level, and states are counted down to −17 eV. A shell may have gaps between its marks, so its centre is a mean and needn't be a level. Weight in a distant band can pull a mark far out, and the centre too.", "Densities of states are of both spins, and are converged to about 5%, except beside narrow peaks and in dips. Those at the Fermi level are averaged over about 0.1 eV, so beside a steep edge they take in its tail.", "The d shell of Y is wide enough to take in part of the neighbours' states, so its weight in the filled states and at the Fermi level can be too high.", "The remaining notes are on the crystal's structure and ground state.", "r²SCAN can give a metal moments that are too large, or that the real one lacks, and can choose the wrong order."], "caution": "Some of these results are doubtful; see the notes after them.", "structure": {"cell": {"a": 5.124, "c": 24.708}, "sites": [["Y", "3a", 0, 0, 0], ["Ti", "6c", 0, 0, 0.1474], ["Zn", "3b", 0, 0, 0.5], ["Zn", "6c", 0, 0, 0.3349], ["Zn", "18h", 0.1632, 0.8368, 0.2471]], "relaxed_in": "r²SCAN", "starting_structure": "a guess, made by putting other elements into a known structure and scaling its cell"}, "values": {"filled_shells": {"Y 4d": {"electrons_per_atom": 2.9, "centre_eV": -2.36, "lower_mark_eV": -7.1, "upper_mark_eV": -0.4}, "Ti 3d": {"electrons_per_atom": 3.1, "centre_eV": -1.25, "lower_mark_eV": -4.1, "upper_mark_eV": -0.3}, "Zn 3d": {"electrons_per_atom": 10.0, "centre_eV": -7.66, "lower_mark_eV": -8.3, "upper_mark_eV": -7.1}}, "states_at_the_fermi_level_per_eV_per_atom": 0.33, "mean_states_per_eV_per_atom_in_ranges_from_the_fermi_level": {"−1.5 to 0 eV": 0.54, "−0.3 to 0 eV": 0.36, "0 to 0.3 eV": 0.33, "0 to 1.5 eV": 0.44}, "shares_at_the_fermi_level_percent": {"Ti 3d": 44, "Y 4d": 15, "Zn 3d": 2, "the rest": 40}, "states_at_the_fermi_level_per_eV_per_atom_of_its_element": {"Y 4d": 0.59, "Ti 3d": 0.86, "Zn 3d": 0.008}}, "ground_state": {"method": "r²SCAN", "program": "our DFT code", "energy_above_hull_meV_per_atom": 12, "magnetic_order": "ferromagnetic"}, "notes_on_the_results": {"notes": ["Within 1.5 eV of the Fermi level the density of states, per eV and atom and averaged over about 0.1 eV, is highest (0.69) at −0.95 eV. It stays above half of that from −2.18 to −0.08 eV, which reaches beyond those 1.5 eV. Within 1.5 eV of the Fermi level it is lowest (0.32) at +0.05 eV.", "The rest of the states lies in shells that aren't named, such as most elements' outer s, or in no orbital, as between the atoms. At the Fermi level it is so large that the named shells are a poor description. Most metals' empty p shells aren't projected on, so their neighbours' counts and shares take in part of that weight."]}, "run_times": {"this_property": ["Our DFT code, r²SCAN single point with density of states (12 atoms, 8×8×8 k-mesh, 15×15×15 k-mesh for the density of states, spin-polarised): 43 s on 16 vCPUs (AMD EPYC)."]}}